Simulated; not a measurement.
{"formula": "Ta5FeRu6", "space_group": "Immm", "property": "orbital make-up of the electronic states", "method": {"name": "r²SCAN, with Löwdin's projections of the states", "program": "our DFT code", "known_error": "In our tests on 61 crystals, our DFT code and VASP agreed within 0.05 eV on a centre and 1 point on a share nine times in ten, but another choice of orbitals often changes a share by 10 to 60% of itself, and typically moves a centre by 0.1 eV, or by 0.3 for an early metal's d and 0.7 for a metal's p."}, "notes": ["Our DFT code projects the states on free atoms' orbitals, made orthogonal by Löwdin's method, and our own script averages over energy, so counts and shares are approximate.", "A shell's centre is the mean energy of the middle 80% of its filled states, over all its element's atoms, and its marks are the means around their 10% and 90% points. Its count includes its share of the bonds, so a formally empty shell has one too.", "Energies are from the Fermi level, and states are counted down to −12 eV, or −17 for Ta 5d. A shell may have gaps between its marks, so its centre is a mean and needn't be a level. Weight in a distant band can pull a mark far out, and the centre too.", "Densities of states are of both spins, and are converged to about 5%, except beside narrow peaks and in dips. Those at the Fermi level are averaged over about 0.1 eV, so beside a steep edge they take in its tail.", "The rest of the states lies in shells that aren't named, such as most elements' outer s, or in no orbital, as between the atoms. Most metals' empty p shells aren't projected on, so their neighbours' counts and shares take in part of that weight.", "These states are calculated without spin–orbit coupling, which would split Ta 5d.", "The remaining notes are on the crystal's structure and ground state.", "r²SCAN puts the magnetic metals Cr, Fe and Co too low in energy beside many of their compounds, so one that has been made can seem unstable, most of all where that element is among its competing phases.", "r²SCAN can give a metal moments that are too large, or that the real one lacks, and can choose the wrong order."], "structure": {"cell": {"a": 4.286, "b": 6.744, "c": 12.76}, "sites": [["Ta", "2a", 0, 0, 0], ["Ta", "4i", 0, 0, 0.3553], ["Ta", "4j", 0.5, 0, 0.1783], ["Fe", "2d", 0.5, 0, 0.5], ["Ru", "4h", 0, 0.2754, 0.5], ["Ru", "8l", 0, 0.2347, 0.1674]], "relaxed_in": "r²SCAN", "starting_structure": "a calculated one from the Alexandria database"}, "values": {"filled_shells": {"Ta 5d": {"electrons_per_atom": 3.8, "centre_eV": -3.52, "lower_mark_eV": -5.5, "upper_mark_eV": -1.1}, "Fe 3d": {"electrons_per_atom": 6.6, "centre_eV": -2.97, "lower_mark_eV": -4.8, "upper_mark_eV": -0.7}, "Ru 4d": {"electrons_per_atom": 7.3, "centre_eV": -3.27, "lower_mark_eV": -5.3, "upper_mark_eV": -1.3}}, "states_at_the_fermi_level_per_eV_per_atom": 0.44, "mean_states_per_eV_per_atom_in_ranges_from_the_fermi_level": {"−1.5 to 0 eV": 0.59, "−0.3 to 0 eV": 0.51, "0 to 0.3 eV": 0.57, "0 to 1.5 eV": 1.02}, "shares_at_the_fermi_level_percent": {"Ru 4d": 40, "Ta 5d": 33, "Fe 3d": 11, "the rest": 16}, "states_at_the_fermi_level_per_eV_per_atom_of_its_element": {"Ta 5d": 0.35, "Fe 3d": 0.59, "Ru 4d": 0.35}}, "ground_state": {"method": "r²SCAN", "program": "our DFT code", "energy_above_hull_meV_per_atom": 37, "magnetic_order": "antiferromagnetic"}, "notes_on_the_results": {"notes": ["Within 1.5 eV of the Fermi level the density of states, per eV and atom and averaged over about 0.1 eV, is highest (1.57) at +1.15 eV. Within 1.5 eV of the Fermi level it is lowest (0.42) at +0.05 eV."]}, "run_times": {"this_property": ["Our DFT code, r²SCAN single point with density of states (24 atoms, 9×9×9 k-mesh, 16×16×16 k-mesh for the density of states, spin-polarised): 16 min on 16 vCPUs (AMD EPYC)."]}}